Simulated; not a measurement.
{"formula": "RuO2", "space_group": "P4_2/mnm", "property": "dilute substitutional solute", "of": {"solute": "Cu"}, "method": {"name": "r²SCAN supercell, relaxed in a fixed cell and corrected for its strain", "program": "dft", "known_error": "In pure non-magnetic metals, plain r²SCAN missed 22 measured heats of solution by 0.13 eV on average and up to 0.5, 32 changes of volume by 0.6 Å³ and up to 3.8, with transition metals' the worst, and 18 bindings with a vacancy by 0.07 eV and up to 0.2, and all three heats at saturation were 0.3 to 0.7 eV too high; no compound was checked; no magnet was checked in this functional."}, "notes": ["Those differ slightly, which adds to the error of any difference between the runs, and can by itself fail a check.", "One atom of Cu took the place of one of Ru or O in an antiferromagnetic supercell of 72 atoms that repeats every 9.3 Å, and the atoms were relaxed in the fixed cell. Each of two unlike sites was calculated.", "No site between the atoms was calculated. Each relaxation kept its starting symmetry, so a lower form with less would have been missed. Zero-point motion and the entropy of vibrations are left out.", "The remaining notes are on the crystal's structure and ground state.", "Without a U, r²SCAN can turn an insulating oxide or halide with moments into a metal.", "r²SCAN can give a metal moments that are too large, or that the real one lacks, and can choose the wrong order."], "caution": "The crystal's structure or ground state is in some doubt; see the notes after the results.", "structure": {"cell": {"a": 4.497, "c": 3.111}, "sites": [["Ru", "2a", 0, 0, 0], ["O", "4f", 0.3045, 0.3045, 0]], "relaxed_in": "r²SCAN", "starting_structure": "a measured one from the Crystallography Open Database"}, "values": {"replaces": "Ru", "heat_of_solution_from_its_element_eV": 0.28, "chemical_potential_of_the_replaced_atom_for_that_heat_from_its_element_eV": -1.38, "heat_of_solution_at_saturation_eV": 0.72, "change_of_volume_Å3_per_solute_atom": -1.3, "solute_moment_μB": 0.4}, "ground_state": {"method": "r²SCAN", "program": "dft", "energy_above_hull_meV_per_atom": 0, "magnetic_order": "antiferromagnetic"}, "notes_on_the_results": {"notes": ["Its heat of solution on Ru is 0.28 eV, counted from fcc Cu (space group Fm-3m). That is for the growth of the host that favours the solute most, with a chemical potential, counted from the element at 0 K, of −1.38 eV for Ru, in equilibrium with O₂ gas at 1000 K and 1 bar. It would be 2.86 eV on O, in the growth that favours each. At saturation the heat on Ru is 0.72 eV, with chemical potentials, counted from the elements at 0 K, of −0.44 eV for Cu and −1.38 eV for Ru, in equilibrium with O₂ gas at 1000 K and 1 bar and solid CuO from the Materials Project. The higher that is, the less dissolves.", "Relaxing moves the nearest atoms: 6 O by between 0.01 Å inwards and 0.11 Å outwards. By the cell's stress and the host's bulk modulus, each atom of Cu would shrink the crystal by 1.3 Å³, or 12% of a mean atom's volume. The Cu has a moment of 0.42 μB. A real solute's may fluctuate or be screened, which this calculation can't show, and its size and heat depend on it.", "The remaining notes are on the crystal's structure and ground state.", "The ground state leaves out spin–orbit coupling, which is strong on Ru, and can change or remove the moments, and with them the order and any gap."]}, "run_times": {"this_property": ["Choice of a supercell: 2 s on 16 vCPUs (AMD EPYC).", "r²SCAN single point, 7 runs (spin-polarised): from 39 s (6 atoms, 2,520 k-points) to 6.7 min (72 atoms, 210 k-points) on 16 vCPUs, summing to 14 min.", "r²SCAN single point (72 atoms, 210 k-points, spin-polarised): 8.3 min on 32 vCPUs (AMD EPYC).", "r²SCAN relaxation in a fixed cell, 4 runs (72 atoms, 3×3×3 k-mesh, spin-polarised): from 77 s (5 steps) to 5.0 min (13 steps) on 16 vCPUs (AMD EPYC), summing to 12 min.", "r²SCAN single point (72 atoms, 3×3×3 k-mesh, spin-polarised): 2.6 min on 16 vCPUs (AMD EPYC).", "Together these used 12 vCPU-hours.", "Its runs, timed or not, include those on the perfect crystal, but not any shared ones behind its elements' energies and its competing phases."]}}